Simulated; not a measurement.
{"material": "amorphous Co₆₅B₂₉Nb₆", "nominal_atomic_percent": {"B": 29.0, "Co": 65.0, "Nb": 6.0}, "how_its_cells_were_made": "The learned potential PET-OMat-S 1.0 cooled 4 melts of about 100 atoms (starting temperature 2600 to 2700 K) at 71 to 75 K/ps, with its pressure corrected to DFT's, to 45% of their starting temperature, and then to 300 K in a few ps. VASP, in r²SCAN at one k-point, with collinear spin from a ferromagnetic start, then relaxed each glass's atoms and volume at 0 K. So fast a quench leaves more disorder than a real glass has, and the composition may really crystallise or unmix.", "cell": "Number 3 of 4. One cell's values scatter about the glass's.", "atoms_in_the_cell": {"B": 29, "Co": 65, "Nb": 6}, "structure": {"method": "A learned potential's quench, relaxed in r²SCAN by VASP.", "cubic_cell_side_angstrom": 9.856, "positions_angstrom": {"B": [[6.07, 1.95, 9.29], [4.37, 7.27, 3.08], [0.0, 3.36, 1.15], [8.52, 0.94, 8.2], [3.17, 8.77, 3.77], [4.21, 4.18, 4.6], [1.39, 2.58, 5.25], [9.5, 1.97, 7.19], [4.73, 4.91, 0.29], [0.99, 6.75, 0.8], [3.5, 1.26, 1.26], [6.48, 4.65, 7.58], [3.46, 1.91, 7.84], [9.84, 3.69, 7.76], [6.13, 0.55, 3.53], [9.32, 9.58, 2.9], [5.76, 3.86, 1.53], [0.94, 0.23, 9.81], [3.23, 8.73, 5.6], [2.96, 4.3, 0.54], [0.76, 6.85, 2.66], [5.23, 2.94, 5.43], [6.41, 0.32, 0.27], [7.01, 7.42, 4.58], [6.27, 7.79, 7.87], [0.63, 6.38, 6.31], [7.96, 3.39, 4.01], [1.62, 1.99, 3.61], [9.8, 9.33, 5.66]], "Co": [[8.82, 5.21, 6.76], [0.02, 0.97, 4.3], [7.78, 2.88, 7.73], [5.9, 1.74, 1.73], [7.57, 6.1, 8.71], [5.41, 6.03, 4.46], [0.03, 2.09, 9.21], [7.54, 9.48, 1.79], [3.31, 4.13, 8.23], [1.53, 5.09, 1.92], [4.3, 2.93, 0.4], [4.62, 5.0, 6.47], [2.22, 3.96, 4.07], [8.74, 7.54, 2.99], [0.35, 5.6, 4.3], [2.33, 1.66, 9.48], [0.13, 1.3, 1.67], [1.29, 4.04, 9.46], [2.57, 7.51, 2.17], [1.48, 4.57, 6.44], [6.63, 8.1, 9.83], [8.8, 7.23, 0.49], [8.92, 7.39, 5.36], [1.0, 8.43, 4.0], [2.87, 9.65, 7.65], [6.78, 5.71, 1.1], [2.77, 6.21, 9.82], [2.14, 2.79, 1.79], [8.33, 0.67, 6.26], [4.71, 6.97, 0.96], [0.56, 0.22, 7.68], [5.95, 3.65, 3.52], [8.74, 4.31, 9.54], [2.21, 0.6, 5.29], [9.14, 5.46, 1.9], [6.7, 8.78, 6.16], [3.36, 2.91, 6.0], [4.54, 0.76, 9.24], [1.13, 8.08, 8.99], [0.56, 8.69, 1.49], [7.77, 3.65, 1.88], [0.03, 3.31, 3.2], [5.34, 2.78, 7.55], [5.12, 8.65, 4.36], [0.4, 5.96, 8.48], [7.73, 9.38, 4.21], [6.44, 7.39, 2.61], [6.79, 1.79, 5.01], [2.18, 0.29, 2.63], [5.18, 6.03, 8.54], [4.6, 7.54, 6.53], [1.36, 8.19, 6.44], [6.71, 0.24, 8.18], [2.75, 9.21, 0.37], [6.89, 4.08, 5.71], [7.99, 1.61, 2.98], [6.4, 3.9, 9.45], [6.76, 6.39, 6.43], [7.76, 5.49, 3.97], [8.86, 9.6, 9.72], [7.85, 1.87, 0.33], [1.54, 2.37, 7.29], [2.69, 6.53, 7.53], [9.23, 3.14, 5.62], [4.41, 8.27, 8.83]], "Nb": [[4.06, 1.85, 3.6], [4.01, 5.03, 2.48], [4.83, 0.58, 6.29], [8.69, 8.14, 7.66], [2.79, 6.46, 4.77], [4.81, 9.28, 1.87]]}}, "density": {"method": "The volume that VASP's r²SCAN gave after the learned potential's quench.", "known_error": "Against 31 measured amorphous metals it was 3% high on average, and its root-mean-square error in a change was 9%.", "g_per_cm3": 8.16}}